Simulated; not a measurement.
{"series": "Binding of L, with a charge of −1, to give Ag(I) with 1 × L, at a net charge of 0", "what_changes": "the ligand L", "about": "These values are gathered from the members' own records, and the series may have further members that aren't given here. A pair of members is compared in the methods that have both. The methods disagree on it if two put it in opposite orders, each by more than any stated margin, and it's otherwise too close to tell if one is within that margin. Signs are counted likewise. A percentage is null where the mean size is within the margin. Agreement between methods doesn't show that they're right.", "quantities": [{"quantity": "log₁₀ K of binding, with 12 outer waters", "methods_and_checks": ["Single points in def2-TZVPD and SMD water, with any CCSD(T) in a local approximation (DLPNO) and near its basis limit, on B3LYP-D4's structures and vibrations of the lowest forms that a learned potential proposed, at 25 °C. Any CCSD(T) has ωB97M-V's outer waters. All methods share their arrangements, which scatter by about 6 kJ/mol a solute, so small differences between members may be chance. Against 553 binding constants that were measured, or follow from measured constants, ωB97M-V's values with 12 outer waters were 2.5 powers of ten off on average (50% of their mean size), with a mean error of +1.8. The other methods' average misses were: PBE0-D3(BJ) 3.3, r²SCAN-D4 2.9, CCSD(T) 2.5 (on 131). Between like-charged cases that differ only in the ion or the ligand, the 2741 changes were off by 67% of their measured mean size, and 92% of the 1754 of a power of ten or more had the right sign. Within one oxidation state, the 2708 changes were off by 67% of their measured mean size, and 92% of the 1736 of a power of ten or more had the right sign. The check of ωB97M-V, whose marks were 2 powers of ten, 50% and 85%, was missed."], "members": [{"member": "1,2,4-triazole, as C₂H₂N₃⁻", "note": "[Ag(H₂O)₄]⁺ + C₂H₂N₃⁻ ⇌ [Ag(C₂H₂N₃)(H₂O)] + 3 H₂O. Its record lists a doubt.", "ωB97M-V": 4.1, "PBE0-D3(BJ)": 7.4, "r²SCAN-D4": 6.2}, {"member": "5-aminotetrazolate, as CH₂N₅⁻", "note": "[Ag(H₂O)₄]⁺ + CH₂N₅⁻ ⇌ [Ag(CH₂N₅)(H₂O)] + 3 H₂O. Its record lists a doubt.", "ωB97M-V": 1.9, "PBE0-D3(BJ)": 4.3, "r²SCAN-D4": 3.3}, {"member": "acetate, as C₂H₃O₂⁻", "note": "[Ag(H₂O)₄]⁺ + C₂H₃O₂⁻ ⇌ [Ag(C₂H₃O₂)(H₂O)₂] + 2 H₂O. Its record lists a doubt.", "ωB97M-V": 0.0, "PBE0-D3(BJ)": 1.3, "r²SCAN-D4": 0.2}, {"member": "acetylacetonate, as C₅H₇O₂⁻", "note": "[Ag(H₂O)₄]⁺ + C₅H₇O₂⁻ ⇌ [Ag(C₅H₇O₂)(H₂O)₂] + 2 H₂O. Its record lists a doubt.", "ωB97M-V": 2.2, "PBE0-D3(BJ)": 4.4, "r²SCAN-D4": 3.3}, {"member": "benzotriazole, as C₆H₄N₃⁻", "note": "[Ag(H₂O)₄]⁺ + C₆H₄N₃⁻ ⇌ [Ag(C₆H₄N₃)(H₂O)] + 3 H₂O. Its record lists a doubt.", "ωB97M-V": 3.0, "PBE0-D3(BJ)": 6.2, "r²SCAN-D4": 5.0}, {"member": "bromide, as Br⁻", "note": "[Ag(H₂O)₄]⁺ + Br⁻ ⇌ [AgBr(H₂O)₃] + H₂O. Its record lists a doubt.", "ωB97M-V": 3.5, "PBE0-D3(BJ)": 4.2, "r²SCAN-D4": 3.9}, {"member": "chloride, as Cl⁻", "note": "[Ag(H₂O)₄]⁺ + Cl⁻ ⇌ [AgCl(H₂O)₃] + H₂O. Its record lists a doubt.", "ωB97M-V": 2.0, "PBE0-D3(BJ)": 2.8, "r²SCAN-D4": 1.9}, {"member": "cyanide, as CN⁻", "note": "[Ag(H₂O)₄]⁺ + CN⁻ ⇌ [Ag(CN)(H₂O)] + 3 H₂O. Its record lists a doubt.", "ωB97M-V": 10.3, "PBE0-D3(BJ)": 13.1, "r²SCAN-D4": 14.1}, {"member": "glycinate, as C₂H₄NO₂⁻", "note": "[Ag(H₂O)₄]⁺ + C₂H₄NO₂⁻ ⇌ [Ag(C₂H₄NO₂)(H₂O)₂] + 2 H₂O. Its record lists a doubt.", "ωB97M-V": 1.6, "PBE0-D3(BJ)": 3.4, "r²SCAN-D4": 2.5}, {"member": "imidazole, as C₃H₃N₂⁻", "note": "[Ag(H₂O)₄]⁺ + C₃H₃N₂⁻ ⇌ [Ag(C₃H₄N₂)(OH)] + 3 H₂O. Its record lists a doubt.", "ωB97M-V": 5.9, "PBE0-D3(BJ)": 8.5, "r²SCAN-D4": 8.5}, {"member": "iodide, as I⁻", "note": "[Ag(H₂O)₄]⁺ + I⁻ ⇌ [AgI(H₂O)] + 3 H₂O. Its record lists a doubt.", "ωB97M-V": 3.7, "PBE0-D3(BJ)": 6.4, "r²SCAN-D4": 5.2}, {"member": "nitrate, as NO₃⁻", "note": "[Ag(H₂O)₄]⁺ + NO₃⁻ ⇌ [Ag(NO₃)(H₂O)₃] + H₂O. Its record lists a doubt.", "ωB97M-V": -0.8, "PBE0-D3(BJ)": -0.2, "r²SCAN-D4": -0.6}, {"member": "pyrazole, as C₃H₃N₂⁻", "note": "[Ag(H₂O)₄]⁺ + C₃H₃N₂⁻ ⇌ [Ag(C₃H₄N₂)(OH)] + 3 H₂O. Its record lists a doubt.", "ωB97M-V": 6.0, "PBE0-D3(BJ)": 8.7, "r²SCAN-D4": 8.2}], "agreement": {"margin": 0.5, "all methods": {"on_each_member's_sign": {"agree": 11, "disagree": 0, "too_close_to_tell": 2}, "on_each_pair's_order": {"agree": 66, "disagree": 0, "too_close_to_tell": 12}}, "PBE0-D3(BJ) against ωB97M-V": {"on_each_member's_sign": {"agree": 11, "disagree": 0, "too_close_to_tell": 2}, "on_each_pair's_order": {"agree": 66, "disagree": 0, "too_close_to_tell": 12}, "mean_difference": 2.08, "mean_absolute_difference_as_percent_of_the_mean_size": 60.2, "mean_absolute_difference_in_changes_between_members_as_percent_of_their_mean_size": 34.5}, "r²SCAN-D4 against ωB97M-V": {"on_each_member's_sign": {"agree": 12, "disagree": 0, "too_close_to_tell": 1}, "on_each_pair's_order": {"agree": 68, "disagree": 0, "too_close_to_tell": 10}, "mean_difference": 1.41, "mean_absolute_difference_as_percent_of_the_mean_size": 41.1, "mean_absolute_difference_in_changes_between_members_as_percent_of_their_mean_size": 40.8}}}, {"quantity": "log₁₀ K of binding, with no outer waters", "methods_and_checks": ["Single points in def2-TZVPD and SMD water, with any CCSD(T) in a local approximation (DLPNO) and near its basis limit, on B3LYP-D4's structures and vibrations of the lowest forms that a learned potential proposed, at 25 °C. Each species' form was chosen by ωB97M-V, allowing for outer waters, and so needn't be its lowest without them, or in another method. Against 553 binding constants that were measured, or follow from measured constants, ωB97M-V's values with no outer waters were 9.3 powers of ten off on average (185% of their mean size), with a mean error of +9.3. The other methods' average misses were: PBE0-D3(BJ) 10.0, r²SCAN-D4 10.1, LC-ωPBE-D3(BJ) 10.4, CCSD(T) 9.1 (on 188). Between like-charged cases that differ only in the ion or the ligand, the 2741 changes were off by 121% of their measured mean size, and 93% of the 1754 of a power of ten or more had the right sign. Within one oxidation state, the 2708 changes were off by 120% of their measured mean size, and 93% of the 1736 of a power of ten or more had the right sign. The check of ωB97M-V, whose marks were 2 powers of ten, 50% and 85%, was missed."], "members": [{"member": "1,2,4-triazole, as C₂H₂N₃⁻", "note": "[Ag(H₂O)₅]⁺ + C₂H₂N₃⁻ ⇌ [Ag(C₂H₂N₃)(H₂O)] + 4 H₂O. Its record lists a doubt.", "ωB97M-V": 11.0, "PBE0-D3(BJ)": 13.3, "r²SCAN-D4": 12.2, "LC-ωPBE-D3(BJ)": 13.8, "CCSD(T)": 14.2}, {"member": "5-aminotetrazolate, as CH₂N₅⁻", "note": "[Ag(H₂O)₅]⁺ + CH₂N₅⁻ ⇌ [Ag(CH₂N₅)(H₂O)] + 4 H₂O. Its record lists a doubt.", "ωB97M-V": 8.5, "PBE0-D3(BJ)": 10.9, "r²SCAN-D4": 9.7, "LC-ωPBE-D3(BJ)": 11.4, "CCSD(T)": 11.4}, {"member": "acetate, as C₂H₃O₂⁻", "note": "[Ag(H₂O)₅]⁺ + C₂H₃O₂⁻ ⇌ [Ag(C₂H₃O₂)(H₂O)₂] + 3 H₂O. Its record lists a doubt.", "ωB97M-V": 5.4, "PBE0-D3(BJ)": 6.1, "r²SCAN-D4": 6.2, "LC-ωPBE-D3(BJ)": 6.4, "CCSD(T)": 7.5}, {"member": "acetylacetonate, as C₅H₇O₂⁻", "note": "[Ag(H₂O)₅]⁺ + C₅H₇O₂⁻ ⇌ [Ag(C₅H₇O₂)(H₂O)] + 4 H₂O. Its record lists a doubt.", "ωB97M-V": 9.1, "PBE0-D3(BJ)": 11.1, "r²SCAN-D4": 9.4, "LC-ωPBE-D3(BJ)": 11.8, "CCSD(T)": 13.0}, {"member": "benzotriazole, as C₆H₄N₃⁻", "note": "[Ag(H₂O)₅]⁺ + C₆H₄N₃⁻ ⇌ [Ag(C₆H₄N₃)(H₂O)] + 4 H₂O. Its record lists a doubt.", "ωB97M-V": 10.1, "PBE0-D3(BJ)": 12.4, "r²SCAN-D4": 11.2, "LC-ωPBE-D3(BJ)": 13.1, "CCSD(T)": 13.3}, {"member": "bromide, as Br⁻", "note": "[Ag(H₂O)₅]⁺ + Br⁻ ⇌ [AgBr(H₂O)₂] + 3 H₂O. Its record lists a doubt.", "ωB97M-V": 12.9, "PBE0-D3(BJ)": 14.6, "r²SCAN-D4": 13.6, "LC-ωPBE-D3(BJ)": 14.4, "CCSD(T)": 15.9}, {"member": "chloride, as Cl⁻", "note": "[Ag(H₂O)₅]⁺ + Cl⁻ ⇌ [AgCl(H₂O)₂] + 3 H₂O. Its record lists a doubt.", "ωB97M-V": 12.7, "PBE0-D3(BJ)": 14.3, "r²SCAN-D4": 13.7, "LC-ωPBE-D3(BJ)": 14.2, "CCSD(T)": 15.8}, {"member": "cyanide, as CN⁻", "note": "[Ag(H₂O)₅]⁺ + CN⁻ ⇌ [Ag(CN)(H₂O)₂] + 3 H₂O. Its record lists a doubt.", "ωB97M-V": 17.9, "PBE0-D3(BJ)": 21.1, "r²SCAN-D4": 21.0, "LC-ωPBE-D3(BJ)": 20.7, "CCSD(T)": 21.6}, {"member": "glycinate, as C₂H₄NO₂⁻", "note": "[Ag(H₂O)₅]⁺ + C₂H₄NO₂⁻ ⇌ [Ag(C₂H₄NO₂)(H₂O)₃] + 2 H₂O. Its record lists a doubt.", "ωB97M-V": 7.0, "PBE0-D3(BJ)": 8.7, "r²SCAN-D4": 8.8, "LC-ωPBE-D3(BJ)": 8.3, "CCSD(T)": 8.4}, {"member": "imidazole, as C₃H₃N₂⁻", "note": "[Ag(H₂O)₅]⁺ + C₃H₃N₂⁻ ⇌ [Ag(C₃H₄N₂)(OH)] + 4 H₂O. Its record lists a doubt.", "ωB97M-V": 13.9, "PBE0-D3(BJ)": 16.9, "r²SCAN-D4": 16.8, "LC-ωPBE-D3(BJ)": 18.0, "CCSD(T)": 17.6}, {"member": "iodide, as I⁻", "note": "[Ag(H₂O)₅]⁺ + I⁻ ⇌ [AgI(H₂O)] + 4 H₂O. Its record lists a doubt.", "ωB97M-V": 13.4, "PBE0-D3(BJ)": 15.7, "r²SCAN-D4": 13.8, "LC-ωPBE-D3(BJ)": 15.4, "CCSD(T)": 17.2}, {"member": "nitrate, as NO₃⁻", "note": "[Ag(H₂O)₅]⁺ + NO₃⁻ ⇌ [Ag(NO₃)(H₂O)₃] + 2 H₂O. Its record lists a doubt.", "ωB97M-V": 1.4, "PBE0-D3(BJ)": 1.7, "r²SCAN-D4": 1.5, "LC-ωPBE-D3(BJ)": 1.7, "CCSD(T)": 2.4}, {"member": "pyrazole, as C₃H₃N₂⁻", "note": "[Ag(H₂O)₅]⁺ + C₃H₃N₂⁻ ⇌ [Ag(C₃H₄N₂)(OH)] + 4 H₂O. Its record lists a doubt.", "ωB97M-V": 14.0, "PBE0-D3(BJ)": 17.2, "r²SCAN-D4": 16.9, "LC-ωPBE-D3(BJ)": 18.2, "CCSD(T)": 17.3}], "agreement": {"margin": 0.5, "all methods": {"on_each_member's_sign": {"agree": 13, "disagree": 0}, "on_each_pair's_order": {"agree": 69, "disagree": 0, "too_close_to_tell": 9}}, "PBE0-D3(BJ) against ωB97M-V": {"on_each_member's_sign": {"agree": 13, "disagree": 0}, "on_each_pair's_order": {"agree": 73, "disagree": 0, "too_close_to_tell": 5}, "mean_difference": 2.05, "mean_absolute_difference_as_percent_of_the_mean_size": 19.4, "mean_absolute_difference_in_changes_between_members_as_percent_of_their_mean_size": 20.1}, "r²SCAN-D4 against ωB97M-V": {"on_each_member's_sign": {"agree": 13, "disagree": 0}, "on_each_pair's_order": {"agree": 72, "disagree": 0, "too_close_to_tell": 6}, "mean_difference": 1.35, "mean_absolute_difference_as_percent_of_the_mean_size": 12.7, "mean_absolute_difference_in_changes_between_members_as_percent_of_their_mean_size": 23.3}, "LC-ωPBE-D3(BJ) against ωB97M-V": {"on_each_member's_sign": {"agree": 13, "disagree": 0}, "on_each_pair's_order": {"agree": 72, "disagree": 0, "too_close_to_tell": 6}, "mean_difference": 2.32, "mean_absolute_difference_as_percent_of_the_mean_size": 21.9, "mean_absolute_difference_in_changes_between_members_as_percent_of_their_mean_size": 27.4}, "CCSD(T) against ωB97M-V": {"on_each_member's_sign": {"agree": 13, "disagree": 0}, "on_each_pair's_order": {"agree": 72, "disagree": 0, "too_close_to_tell": 6}, "mean_difference": 2.95, "mean_absolute_difference_as_percent_of_the_mean_size": 27.9, "mean_absolute_difference_in_changes_between_members_as_percent_of_their_mean_size": 20.0}}}, {"quantity": "the product's shortest bond from the centre to that ligand, in Å", "methods_and_checks": ["B3LYP-D4 in C-PCM water, with no outer waters. Each species' form was chosen by ωB97M-V, allowing for outer waters, and so needn't be its lowest without them, or in another method."], "members": [{"member": "1,2,4-triazole, as C₂H₂N₃⁻", "note": "In [Ag(C₂H₂N₃)(H₂O)].", "B3LYP-D4": 2.077}, {"member": "5-aminotetrazolate, as CH₂N₅⁻", "note": "In [Ag(CH₂N₅)(H₂O)].", "B3LYP-D4": 2.086}, {"member": "acetate, as C₂H₃O₂⁻", "note": "In [Ag(C₂H₃O₂)(H₂O)₂].", "B3LYP-D4": 2.184}, {"member": "acetylacetonate, as C₅H₇O₂⁻", "note": "In [Ag(C₅H₇O₂)(H₂O)].", "B3LYP-D4": 2.187}, {"member": "benzotriazole, as C₆H₄N₃⁻", "note": "In [Ag(C₆H₄N₃)(H₂O)].", "B3LYP-D4": 2.079}, {"member": "bromide, as Br⁻", "note": "In [AgBr(H₂O)₂].", "B3LYP-D4": 2.515}, {"member": "chloride, as Cl⁻", "note": "In [AgCl(H₂O)₂].", "B3LYP-D4": 2.389}, {"member": "cyanide, as CN⁻", "note": "In [Ag(CN)(H₂O)₂].", "B3LYP-D4": 2.045}, {"member": "glycinate, as C₂H₄NO₂⁻", "note": "In [Ag(C₂H₄NO₂)(H₂O)₃].", "B3LYP-D4": 2.198}, {"member": "imidazole, as C₃H₃N₂⁻", "note": "In [Ag(C₃H₄N₂)(OH)].", "B3LYP-D4": 2.095}, {"member": "iodide, as I⁻", "note": "In [AgI(H₂O)].", "B3LYP-D4": 2.643}, {"member": "nitrate, as NO₃⁻", "note": "In [Ag(NO₃)(H₂O)₃].", "B3LYP-D4": 2.537}, {"member": "pyrazole, as C₃H₃N₂⁻", "note": "In [Ag(C₃H₄N₂)(OH)].", "B3LYP-D4": 2.099}]}]}